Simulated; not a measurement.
{"formula": "PtScTaO6", "space_group": "P4_2nm", "property": "band gap", "method": {"name": "HSE06, without phonons or spin–orbit coupling, but for the values that name the coupling", "program": "dft", "known_error": "We have no test on such crystals, and in our tests on nine compounds of Pd, Pt or Ir without moments, none an oxide, fluoride or chloride, HSE06 missed the measured gap by 0.3 eV on average, either way."}, "notes": ["If this gap lies between the filled and the empty d levels of Pt, excitations within that shell can absorb light far below it.", "The change that spin–orbit coupling makes to the gap is from HSE06 made self-consistent with it."], "values": {"band_gap_eV": 2.68, "gap_type": "indirect", "valence_top_at": "M", "conduction_bottom_at": "Γ", "least_direct_gap_eV": 3.07, "least_direct_gap_at": "Γ", "band_gap_with_spin_orbit_eV": 2.73, "least_direct_gap_with_spin_orbit_eV": 3.04}, "structure": {"cell": {"a": 4.707, "c": 9.396}, "sites": [["Pt", "2a", 0, 0, 0], ["Sc", "2a", 0, 0, 0.3295], ["Ta", "2a", 0, 0, 0.6619], ["O", "4c", 0.1857, 0.1857, 0.8305], ["O", "4c", 0.1994, 0.1994, 0.1618], ["O", "4c", 0.1997, 0.1997, 0.5096]], "relaxed_in": "r²SCAN", "starting_structure": "a calculated one from the Alexandria database"}, "ground_state": {"method": "r²SCAN", "program": "dft", "energy_above_hull_meV_per_atom": 53, "band_gap_eV": 1.45, "band_gap_with_spin_orbit_eV": 1.48, "magnetic_order": "none"}, "run_times": {"this_property": ["HSE06 single point with band energies, 2 runs (18 atoms): 14 s (18 k-points, bands at 1 k-point) and 46 s (64 k-points, bands at 2 k-points) on 16 vCPUs (AMD EPYC).", "HSE06+SOC single point with band energies (18 atoms, 18 k-points, bands at 1 k-point): 1.9 min on 16 vCPUs (AMD EPYC).", "Together these used 47 vCPU-minutes."]}}